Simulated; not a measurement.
{"formula": "NiCoGeO4", "space_group": "Imma", "property": "dielectric response", "method": {"name": "r²SCAN+U (U = 2.4 eV on Ni and 2.3 eV on Co) finite displacements for the vibrations and the Born charges, by forces and Berry phases, and HSE06 perturbation theory for the electronic permittivity, at 0 K, in its magnetic order and averaged over that order's domains", "program": "dft", "known_error": "In our tests of this method on magnetic insulators in which HSE06 gave a value, most of them with a U, the electronic permittivity was typically 5% from the measured one (12 crystals, whose mean errors reached 10%), and the static one typically 7% (15, many measured at room temperature, whose mean errors reached 21%)."}, "notes": ["Perturbation theory here doesn't take r²SCAN with spin, so the electronic permittivity is HSE06's, on the same structure.", "The indices and the reflectance, at normal incidence, hold well below the gap and above the vibrations, and the polarisability is by Clausius and Mossotti's relation. A single permittivity is a mean over directions, and the single index and the reflectance follow from the mean electronic permittivity. The principal indices are listed lowest first, and the birefringence is their spread.", "Tensors have x along a and y in the plane of a and b, and a Born tensor is that of the atom at its site's listed position, with a row for each direction of the field. An element's sites are numbered in the structure's order.", "The listed frequencies are harmonic, at Γ and transverse, with each degenerate set given once. Stability away from Γ wasn't calculated.", "The remaining notes are on the crystal's structure and ground state.", "In our tests on oxides, the gap in r²SCAN with a U missed measured ones by 0.5 eV on average, and was about as often too wide as too narrow.", "r²SCAN+U can choose the wrong magnetic order, or give one to a crystal that really has none."], "structure": {"cell": {"a": 5.845, "b": 5.883, "c": 8.277}, "sites": [["Ni", "4a", 0, 0, 0], ["Co", "4c", 0.25, 0.25, 0.25], ["Ge", "4e", 0, 0.25, 0.6263], ["O", "8h", 0, 0.0034, 0.7503], ["O", "8i", 0.2505, 0.25, 0.9978]], "relaxed_in": "r²SCAN+U (U = 2.4 eV on Ni and 2.3 eV on Co)", "starting_structure": "a calculated one from the Alexandria database"}, "values": {"static_permittivity": 8.99, "electronic_permittivity": 4.1, "ionic_permittivity": 4.88, "refractive_index": 2.03, "principal_refractive_indices": [2.02, 2.027, 2.03], "birefringence": 0.009, "reflectance_below_the_gap": 0.115, "electronic_polarisability_Å3_per_formula_unit": 8.64, "static_permittivity_tensor": [[8.94, 0, 0], [0, 9.04, 0], [0, 0, 8.99]], "electronic_permittivity_tensor": [[4.11, 0, 0], [0, 4.08, 0], [0, 0, 4.12]], "born_charges_e": [{"site": "Ni", "mean": 2.13, "tensor": [[2.25, 0, 0], [0, 2.03, -0.2], [0, -0.19, 2.13]]}, {"site": "Co", "mean": 2.25, "tensor": [[2.08, 0, -0.11], [0, 2.41, 0], [-0.15, 0, 2.26]]}, {"site": "Ge", "mean": 3.58, "tensor": [[3.62, 0, 0], [0, 3.54, 0], [0, 0, 3.58]]}, {"site": "O1", "mean": -2.0, "tensor": [[-1.63, 0, 0], [0, -2.35, 0.5], [0, 0.52, -2.02]]}, {"site": "O2", "mean": -1.99, "tensor": [[-2.34, 0, 0.51], [0, -1.65, 0], [0.5, 0, -1.97]]}], "infrared_active_frequencies_cm-1": [156, 160, 186, 188, 190, 221, 315, 316, 316, 321, 400, 400, 407, 410, 413, 484, 645, 652, 658, 725], "permittivity_that_each_adds": [0.0, 0.01, 0.1, 0.1, 0.13, 0.01, 0.51, 0.41, 0.35, 0.1, 0.0, 0.05, 0.67, 0.7, 0.63, 0.0, 0.38, 0.36, 0.37, 0.0], "other_optical_frequencies_cm-1": [156, 205, 206, 208, 218, 298, 309, 317, 329, 333, 395, 484, 492, 492, 493, 649, 654, 661, 749], "highest_polar_longitudinal_frequency_cm-1": 770}, "ground_state": {"method": "r²SCAN+U", "program": "dft", "energy_above_hull_meV_per_atom": 19, "magnetic_order": "antiferromagnetic"}, "notes_on_the_results": {"notes": ["Of the 4.88 that the ions add to the mean permittivity, 0.70 comes from the vibration at 410 cm⁻¹ (kinetic energy 63% O, 13% Ge, 13% Ni and 11% Co), 0.67 from that at 407 cm⁻¹ (66% O, 22% Co and 12% Ge) and 0.63 from that at 413 cm⁻¹ (62% O, 23% Ni and 13% Ge). The lowest vibration that adds 0.1 or more is at 190 cm⁻¹ (63% Ni, 22% Ge and 13% O), and adds 0.13. The polar vibrations' mean frequency, weighted by what each adds and taken over inverse squares, is 359 cm⁻¹.", "The lowest optical vibration's kinetic energy is 54% Co and 38% Ni, and the highest one's 100% O.", "The structure's symmetry forbids piezoelectricity.", "A comparison in PBEsol, with a U of 3.32 eV on Co and 6.2 eV on Ni, on the crystal relaxed again, gave no result. One of its runs stopped before its end. That relaxation, and any run in PBEsol with phonons or Berry phases, count in this record's times, but not in its values.", "The remaining notes are on the crystal's structure and ground state.", "The crystal lies 19 meV per atom above another structure of this formula, one built by analogy with a form of ZnNiGeO₄, in space group P4_122."]}, "run_times": {"this_property": ["r²SCAN+U finite-difference Γ-point phonons with their ground state (28 atoms, 60 k-points, spin-polarised): 61 min on 16 vCPUs (Intel Xeon).", "r²SCAN+U single point with Berry-phase polarisation, 51 runs (28 atoms, 100 k-points, spin-polarised): 23 s to 3.1 min each on 16 vCPUs, summing to 72 min.", "HSE06 single point (28 atoms, 18 k-points, spin-polarised): 5.2 min on 16 vCPUs (AMD EPYC).", "HSE06 DFPT permittivity and Born charges with their ground state (28 atoms, 18 k-points, further k-points of its own for the field's response, spin-polarised): 8.3 min on 32 vCPUs (Intel Xeon).", "PBEsol+U single point, 2 runs (28 atoms, 36 k-points, spin-polarised): 62 s to 1.9 min each on 4 vCPUs (Intel Xeon).", "PBEsol+U search for the lowest filling of the orbitals (28 atoms, 8 k-points, spin-polarised, light settings): 2.6 min on 4 vCPUs (Intel Xeon).", "PBEsol+U relaxation, 2 runs (28 atoms, spin-polarised): 25 s (150 k-points, 2 steps) and 37 s (36 k-points, 7 steps) on 16 vCPUs.", "PBEsol+U single point with band energies, 2 runs (28 atoms, 150 k-points, spin-polarised): 13 s (bands at 5 k-points) and 79 s (bands at 96 k-points) on 16 vCPUs.", "PBEsol+U DFPT Γ-point phonons, permittivity and Born charges with their ground state, unfinished (28 atoms, 60 k-points, spin-polarised): 75 min on 16 vCPUs (AMD EPYC).", "Together these used 62 vCPU-hours."]}}